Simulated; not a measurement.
{"formula": "Cr3Se4", "space_group": "C2/m", "property": "surface energy and work function", "of": {"face": "(1 0 0)", "termination": "Cr, with Se at 1.24 Å beneath it as cut"}, "method": {"name": "r²SCAN on a slab", "program": "dft", "known_error": "In our r²SCAN tests on four faces of Fe and Ni, work functions were 0.25 to 1.0 eV too low, and Fe's mean surface energy matched measurement; other magnets' are untested."}, "notes": ["The slab was started in the crystal's magnetic order, and no other was tried at the face.", "The surface stress is rough: in our test on one face of a metal, it went from 0.8 to 1.9 N/m with the mesh and the thickness.", "The moments are sizes, for each element's outermost atoms, however deep those lie. Each is within a sphere whose radius is about 0.4 of its atom's shortest bond, so a change in that bond at the face changes the value by that alone.", "The cut breaks 25.5 Cr–Se (2.54 to 2.65 Å) bonds per nm², for the two new faces together.", "The slab is bare and stoichiometric. A learned potential (PET-OMat) chose its cut and starting positions, from which r²SCAN relaxed it. A reconstruction may have been missed, and no other thickness was tried.", "The remaining notes are on the crystal's structure and ground state.", "Without a U, r²SCAN can turn an insulating sulfide or selenide with moments into a metal, as r²SCAN did GaV₄S₈ in our tests, though most such metals had no gap in HSE06 either.", "r²SCAN can give a metal moments that are too large, or that the real one lacks, and can choose the wrong order.", "r²SCAN's large moments on Cr made several metals' volumes over 5% too large in our tests."], "caution": "Some of these results are doubtful; see the notes after them.", "values": {"surface_energy_J_per_m2": 0.36, "work_function_eV": 5.5, "tensile_surface_stress_averaged_over_directions_N_per_m": 0.2, "outer_atoms_move_out_from_slab_middle_A": {"Cr": -2.62}, "moment_within_spheres_of_topmost_atoms_μB": {"Cr": 3.08}, "their_moment_within_spheres_in_the_crystal_μB": {"Cr": 3.12}}, "structure": {"cell": {"a": 13.379, "b": 3.669, "c": 6.414, "beta": 117.13}, "sites": [["Cr", "2a", 0, 0, 0], ["Cr", "4i", 0.2615, 0, 0.2797], ["Se", "4i", 0.1243, 0, 0.4516], ["Se", "4i", 0.3657, 0, 0.022]], "relaxed_in": "r²SCAN", "starting_structure": "a calculated one from the Materials Project", "slab": {"atoms": 14, "thickness_A": 11.9, "surface_cell": {"a": 3.67, "b": 6.41, "gamma": 90.0}}}, "ground_state": {"method": "r²SCAN", "program": "dft", "energy_above_hull_meV_per_atom": 0, "magnetic_order": "ferromagnetic"}, "notes_on_the_results": {"notes": ["Relaxing forms new Cr–Se bonds of 2.69 Å in place of severed ones.", "It moves Cr atoms by up to 2.6 Å, so the values are of a face that has rearranged, and may no longer end as it was cut.", "The atoms of so soft a crystal can stay where the learned potential left them, with forces under the limit, so the outer atoms' moves are unsure."]}, "run_times": {"this_property": ["The learned potential PET-OMat, first guess at the structure, which DFT may not use (7 atoms): 12 s on 4 vCPUs (AMD EPYC).", "The learned potential PET-OMat, screening and relaxations of candidate slabs, 3 runs (at most 96 atoms): from 27 s (1 face) to 2.3 min (15 faces) on 16 vCPUs, summing to 3.4 min.", "r²SCAN relaxation in a fixed cell, 4 runs (spin-polarised, cell with vacuum): from 30 s (14 atoms, 60 k-points, 4 steps) to 2.3 min (28 atoms, 30 k-points, 5 steps) on 16 vCPUs (AMD EPYC), summing to 4.3 min.", "r²SCAN single point, 8 runs (spin-polarised): from 35 s (14 atoms, 135 k-points, cell with vacuum) to 3.0 min (28 atoms, 64 k-points, cell with vacuum) on 16 vCPUs (AMD EPYC), summing to 10 min.", "Together these used 4.8 vCPU-hours.", "These runs were for 4 cuts of its faces together."]}}